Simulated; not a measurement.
{"formula": "CuSbF6", "space_group": "P-31c", "property": "Bader charges", "method": {"name": "r²SCAN, with Bader's analysis of the density", "program": "our DFT code", "known_error": "In our tests on over 100 crystals, our DFT code's and VASP's mean charges of an element differed by 0.01 e in the median, and by about 0.3 e at most, in perchlorates, where our DFT code's match a calculation with all the electrons."}, "notes": ["A Bader charge is not an oxidation state: in a salt it's usually smaller, and in an alloy it also counts how the atoms share the space.", "Our own script averages the atoms' charges, and gives any maximum of the density on a bond between two like atoms of a non-metal or metalloid to those atoms.", "Electrons between the atoms, as in an electride, count as an atom's unless the density has a maximum there.", "The values leave out spin–orbit coupling.", "The remaining notes are on the crystal's structure and ground state.", "r²SCAN puts Cu's and Ag's filled d levels too high, so such a compound's gap is typically 1 to 2 eV too narrow, and can close."], "structure": {"cell": {"a": 5.157, "c": 9.758}, "sites": [["Cu", "2c", "1/3", "2/3", 0.25], ["Sb", "2b", 0, 0, 0], ["F", "12i", 0.0345, 0.3204, 0.1158]], "relaxed_in": "r²SCAN", "starting_structure": "a calculated one from the Alexandria database"}, "values": {"mean_charges_e": {"Cu": 1.07, "Sb": 3.23, "F": -0.72}, "mean_basin_volumes_Å3": {"Cu": 11.2, "Sb": 9.0, "F": 15.1}}, "ground_state": {"method": "r²SCAN", "program": "our DFT code", "energy_above_hull_meV_per_atom": 62, "magnetic_order": "none"}, "notes_on_the_results": {"notes": ["The remaining notes are on the crystal's structure and ground state.", "Spin–orbit coupling takes the ground state's density of states at the Fermi level from 0.12 to 0.00 per eV per atom."]}, "run_times": {"this_property": ["Our DFT code, r²SCAN single point with Bader charges (16 atoms, 500 k-points): 11 s on 16 vCPUs (AMD EPYC)."]}}